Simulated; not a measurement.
{"formula": "Fe2CoPdPt4", "space_group": "P4mm", "property": "magnetic ground state among collinear orders", "method": {"name": "r²SCAN", "program": "dft", "known_error": "On metals of V to Ni other than oxides and halides in our tests, it told rightly whether a magnet has a net moment or is an antiferromagnet in 82 of 96, made strong magnets' net moments 14% too large on average, and gave moments to 13 of 22 that have no magnetic order. Its competing phases and elements may have used any of our builds. Put on one zero, their energies agreed within 0.13 meV per atom in nine of ten, but about one magnetic run in fifty ended in another state."}, "notes": ["The moments are spins alone, and a site's is that within a sphere whose radius is about 0.4 of its atom's shortest bond.", "A label such as Fe1 counts that element's sites, in the structure's order.", "The values with spin–orbit coupling rest on a further run, with no atom moved and the spins started along c. All the others leave it out.", "Moments that are too large can reverse the polarisation's sign, as they do in iron.", "r²SCAN puts the magnetic metals Cr, Fe and Co too low in energy beside many of their compounds, so one that has been made can seem unstable, most of all where that element is among its competing phases.", "In our tests r²SCAN made most magnetic metals' net moments too large, a few by over half. A weak moment can be several times too large, and even a large one may not be real."], "caution": "Some of these results are doubtful; see the notes after them.", "structure": {"cell": {"a": 2.724, "c": 15.159}, "sites": [["Fe", "1a", 0, 0, 0], ["Fe", "1a", 0, 0, 0.2468], ["Co", "1a", 0, 0, 0.4913], ["Pd", "1a", 0, 0, 0.7438], ["Pt", "1b", 0.5, 0.5, 0.1238], ["Pt", "1b", 0.5, 0.5, 0.3699], ["Pt", "1b", 0.5, 0.5, 0.6078], ["Pt", "1b", 0.5, 0.5, 0.8806]], "relaxed_in": "r²SCAN", "starting_structure": "a calculated one, made by putting other elements into a structure from the Materials Project or the Crystallography Open Database and relaxing it with the learned potential PET-OMat"}, "values": {"magnetic_order": "ferromagnetic", "kind_of_order_is_decided_in_this_method": false, "net_moment_μB_per_formula_unit": 10.15, "magnetisation_T": 1.05, "site_moments_μB": {"Fe1": 3.3, "Fe2": 3.29, "Co": 2.23, "Pd": 0.21, "Pt1": 0.4, "Pt2": 0.41, "Pt3": 0.36, "Pt4": 0.35}, "spin_polarisation_at_fermi_level_percent": -54, "with_spin_orbit": {"sizes_of_spin_moments_μB": {"Fe": 3.28, "Co": 2.21, "Pd": 0.17, "Pt": 0.36}, "net_spin_moment_μB_per_formula_unit": 9.96}, "without_it_on_the_same_k_points": {"sizes_of_spin_moments_μB": {"Fe": 3.29, "Co": 2.23, "Pd": 0.19, "Pt": 0.37}, "net_spin_moment_μB_per_formula_unit": 10.08}, "list_of_orders": [{"order": "parallel spins", "energy_meV_per_magnetic_atom": 0}, {"order": "spins opposed in none of the Fe1–Fe1 pairs at 2.72 Å, none of the Co–Fe2 pairs at 3.71 Å, none of the Fe1–Fe2 pairs at 3.74 Å and all of the Co–Fe1 pairs at 7.72 Å", "energy_meV_per_magnetic_atom": 10.5}, {"order": "spins opposed in none of the Fe1–Fe1 pairs at 2.72 Å, none of the Co–Fe2 pairs at 3.71 Å, all of the Fe1–Fe2 pairs at 3.74 Å and all of the Co–Fe1 pairs at 7.72 Å", "energy_meV_per_magnetic_atom": 14.6}, {"order": "Co opposed to Fe (spins opposed in none of the Fe1–Fe1 pairs at 2.72 Å, all of the Co–Fe2 pairs at 3.71 Å, none of the Fe1–Fe2 pairs at 3.74 Å and all of the Co–Fe1 pairs at 7.72 Å)", "energy_meV_per_magnetic_atom": 18.5}, {"order": "spins opposed in all of the Fe1–Fe1 pairs at 2.72 Å, all of the Co–Fe2 pairs at 3.71 Å, all of the Fe1–Fe2 pairs at 3.74 Å and none of the Co–Fe1 pairs at 7.72 Å", "energy_meV_per_magnetic_atom": 86}]}, "ground_state": {"method": "r²SCAN", "program": "dft", "energy_above_hull_meV_per_atom": 37}, "notes_on_the_results": {"notes": ["By their coarse meshes of k-points, the list's energies can be several meV off.", "The polarisation is averaged over about 0.1 eV, and is negative since it favours the minority spin.", "The magnetic order is undecided, since the lowest states are too close to rank with confidence. One of them has opposed spins and no net moment, and the values are for another.", "This is the lowest state found from 26 collinear starts. The list's distances and energies, per Fe or Co atom, are from rougher runs with fewer k-points, on the structure relaxed from parallel spins. With the full k-points, and relaxed only where that promised a gain, the best other state lies 3.2 meV per Fe or Co atom higher. The list leaves out further states, from +14.7 up."]}}